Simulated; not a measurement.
{"material": "amorphous Zn₅₃Ga₃₉Sn₈ oxide", "nominal_atomic_percent": {"Ga": 17.14, "O": 56.04, "Sn": 3.52, "Zn": 23.3}, "how_its_cells_were_made": "The learned potential PET-MAD-S 1.6 cooled 6 melts of about 99 atoms (starting temperature 2700 to 3500 K) at 58 to 77 K/ps, with its pressure corrected to DFT's, to 45% of their starting temperature, and then to 300 K in a few ps. VASP, in r²SCAN+rVV10 without spin, then relaxed each glass's atoms and volume at 0 K. Springs kept the hot anions from pairing. So fast a quench leaves more disorder than a real glass has, and the composition may really crystallise or unmix.", "cells": 6, "density": {"method": "The volume that VASP's r²SCAN+rVV10 gave after the learned potential's quench.", "known_error": "It was 4% from the measured density (root mean square) in 45 oxide glasses and dense films.", "g_per_cm3": 5.57}, "thermal_conductivity": {"method": "Calculated by the harmonic theory of Allen and Feldman, in r²SCAN+rVV10 without spin, by our plane-wave PAW DFT code. That relaxed each cell's atoms again at its volume, to 0.003 eV/Å, and found its force constants by perturbation theory, at 500 eV and Γ. They were interpolated to 4×4×4 wavevectors, with the long-ranged forces of the Born charges. A mode's diffusivity sums its couplings to the others by the heat flux, and we gave that sum's delta function a Gaussian's standard deviation of 0.99 to 1 meV, which is four spacings of the lower half of the modes. The modes have Bose–Einstein statistics, and the structure is frozen at every temperature. Anharmonicity, the long free paths of sound waves, any electrons' heat and a film's interfaces are left out.", "known_error": "It usually reads low, and it failed its check on films. For about 55 bulk oxide glasses at room temperature, it gave a median 0.8 of the measured value, and 0.65 to 1.1 for eight in ten. About a quarter of those were measured as diffusivities, which we multiplied by our own heat capacities. For 19 oxide and nitride films the median was 0.8 too, but that range was 0.5 to 1.6, and it predicted the changes between one laboratory's films no better than assuming none. In–Zn and In–Ga–Zn oxides read 0.45 to 0.75, and no oxide of Hf or Zr could be checked. Other temperatures are nearly unchecked, and the cold values can be much lower still, as Si₃N₄'s was at 100 K.", "numerical_tests": "In tests on three to fourteen oxide cells each, other k-points, a higher cutoff or HSE06 moved the value at 300 K by under 2%. Twice the atoms moved Al₂O₃'s by 2%, and SiO₂'s by −1 ± 8%. VASP's force constants, with our own sum, agreed within 3% in two cells.", "cautions": ["Some of these results are doubtful; see the notes after them."], "at_300_k_w_per_m_k": 0.811, "its_standard_error_over_the_cells": 0.01, "by_cell_at_300_k_w_per_m_k": {"1": 0.823, "2": 0.814, "3": 0.834, "4": 0.757, "5": 0.811, "6": 0.825}, "thermal_diffusivity_at_300_k_mm2_per_s": 0.304, "by_temperature_w_per_m_k": {"100 K": 0.471, "150 K": 0.612, "200 K": 0.704, "250 K": 0.767, "300 K": 0.811, "400 K": 0.863, "500 K": 0.892, "600 K": 0.909}, "notes_on_the_results": {"cautions": ["In cell 5, the Bragg reflections are near or over our limit for a glass, so there may be some crystalline order.", "In cell 2, some interpolated modes away from Γ are imaginary, and are left out."]}}, "minimum_thermal_conductivity": {"method": "Cahill and Pohl's formula, for comparison, with the speeds of sound from Voigt's averages of VASP's r²SCAN+rVV10 elastic constants. For those a learned potential proposed how the ions follow a strain.", "known_error": "For about 75 oxides and nitrides, the value at 300 K was a median 1.0 times the measured one, and 0.7 to 1.6 for eight in ten. Such cells' Young's moduli average about a fifth under the measured ones, so the speeds are probably a tenth low.", "longitudinal_and_transverse_speeds_km_per_s": [5.2, 2.65], "at_300_k_w_per_m_k": 0.98, "at_high_temperature_w_per_m_k": 1.1}, "thermodynamics": {"method": "Our harmonic sums over the same r²SCAN+rVV10 modes of our DFT code, at constant volume.", "known_error": "They weren't checked against measurements. They leave out anharmonicity, expansion, the glass transition and the configurational entropy.", "heat_capacity_j_per_g_k": {"100 K": 0.215, "150 K": 0.311, "200 K": 0.384, "250 K": 0.439, "300 K": 0.478, "400 K": 0.529, "500 K": 0.557, "600 K": 0.574}, "vibrational_entropy_at_300_k_j_per_k_and_mole_of_atoms": 21.4, "zero_point_energy_mev_per_atom": 64.4}, "vibrations": {"method": "Our sums over the same harmonic r²SCAN+rVV10 modes and Allen–Feldman diffusivities of our DFT code, with the cells pooled. A participation ratio is 1 where all atoms share a mode's energy equally.", "known_error": "They weren't checked against measurements. In four cells of various glasses, VASP's wavenumbers agreed within about 5 cm⁻¹ (root mean square). So small a cell describes the lowest band poorly, and overstates a localised mode's participation ratio.", "columns": ["per cent of the modes", "their mean diffusivity in mm²/s", "per cent of the conductivity at 300 K", "their mean participation ratio at Γ", "per cent of the infrared intensity at Γ, by the Born charges of every cell"], "by_wavenumber_per_cm": {"0 to 50": [1.4, 1.027, 6.2, 0.19, 0.2], "50 to 100": [9.1, 0.451, 17.3, 0.3, 1.2], "100 to 150": [12.6, 0.395, 20.6, 0.34, 2.0], "150 to 200": [10.1, 0.371, 15.0, 0.39, 3.8], "200 to 250": [8.3, 0.321, 10.4, 0.4, 4.2], "250 to 300": [7.6, 0.251, 7.0, 0.39, 6.3], "300 to 350": [6.6, 0.198, 4.5, 0.33, 8.6], "350 to 400": [5.7, 0.174, 3.3, 0.25, 11.5], "400 to 450": [5.2, 0.182, 2.9, 0.21, 12.6], "450 to 500": [5.7, 0.207, 3.3, 0.24, 13.6], "500 to 550": [5.7, 0.201, 3.0, 0.22, 11.2], "550 to 600": [6.0, 0.186, 2.6, 0.22, 8.6], "600 to 650": [5.3, 0.182, 2.0, 0.18, 6.2], "650 to 700": [4.4, 0.143, 1.2, 0.15, 4.2], "700 to 750": [3.6, 0.098, 0.6, 0.09, 3.1], "750 to 800": [1.9, 0.043, 0.1, 0.05, 1.8], "800 to 850": [0.4, 0.019, 0.0, 0.03, 0.6], "850 to 900": [0.1, 0.005, 0.0, 0.02, 0.2], "900 to 950": [0.1, 0.0, 0.0, 0.02, 0.0]}}, "dielectric_response": {"method": "Perturbation theory in r²SCAN+rVV10 by our DFT code, on a shifted 2×2×2 mesh, with the ions' part from the harmonic modes at Γ. One soft mode can dominate that part in a cell, so these are medians over every cell.", "known_error": "These weren't themselves checked against measurements. In 356 oxide cells both constants were a median 2% above those of a method in VASP, whose static constant erred by about 25% against measured oxides. That one was 1.6 to 1.8 times too high for five of nine films with much La or Zr, and only 0.4 to 0.6 of the four highest measured constants, those of Nb₂O₅, SrTa₂O₆, LaLuO₃ and a bismuth borate.", "electronic_dielectric_constant": 3.92, "static_dielectric_constant": 12.5, "mean_born_charges_e": {"Ga": 2.92, "O": -2.02, "Sn": 3.95, "Zn": 2.12}}, "run_times": ["r²SCAN+rVV10 relaxation, perturbation theory with a field and Allen–Feldman sums in our DFT code, 6 runs (98 to 102 atoms): 539 to 727 s each on 16 vCPUs (AMD EPYC, Intel Xeon)."]}